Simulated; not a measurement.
{"formula": "Ba2YGaTe5", "space_group": "Cmc2_1", "property": "spin–orbit splittings at the band edges", "method": {"name": "r²SCAN with spin–orbit coupling", "program": "dft", "known_error": "In our tests on 11 semiconductors with no atom heavier than tellurium, r²SCAN's split-off energies were typically 5% under the measured ones (in Carrier and Wei, arXiv:cond-mat/0403409), while its gaps are usually too narrow, and its spin splittings have had only one test against measurement (Sakano et al., arXiv:1205.3005)."}, "notes": ["The bands, and so the gap, were made self-consistent with spin–orbit coupling, with no atom moved.", "Coordinates of k are in the reciprocal axes of the conventional cell.", "The remaining notes are on the crystal's structure and ground state.", "Without spin–orbit coupling, a narrow gap in r²SCAN+rVV10 of a compound of Sb, Te, Hg or Tl can be too wide as well as too narrow.", "With spin–orbit coupling a gap in r²SCAN+rVV10 is usually too narrow, so it needn't be nearer the real one than the gap without."], "caution": "Some of these results are doubtful; see the notes after them.", "values": {"r²SCAN_gap_without_the_coupling_eV": 0.72, "r²SCAN_gap_with_the_coupling_eV": 0.49, "valence_top_at": "near k = (0.01, 0, 0)", "conduction_bottom_at": "near k = (0.01, 0, 0)", "valence_spin_splitting_meV": 3, "valence_spin_splitting_coefficient_α_eV_Å": 0.17, "conduction_spin_splitting_meV": 13, "conduction_spin_splitting_coefficient_α_eV_Å": 0.65}, "measured": ["Measured: band gap 1.08 eV (powder, diffuse reflectance)."], "structure": {"cell": {"a": 4.467, "b": 20.16, "c": 14.149}, "sites": [["Ba", "4a", 0, 0.1215, 0], ["Ba", "4a", 0, 0.1268, 0.3612], ["Y", "4a", 0, 0.204, 0.6625], ["Ga", "4a", 0, 0.4405, 0.2609], ["Te", "4a", 0, 0.0439, 0.653], ["Te", "4a", 0, 0.2969, 0.0175], ["Te", "4a", 0, 0.3126, 0.3168], ["Te", "4a", 0, 0.3518, 0.6795], ["Te", "4a", 0, 0.4984, 0.9207]], "relaxed_in": "r²SCAN+rVV10", "starting_structure": "a measured one from the Crystallography Open Database"}, "ground_state": {"method": "r²SCAN+rVV10", "program": "dft", "energy_above_hull_meV_per_atom": 0, "magnetic_order": "none"}, "notes_on_the_results": {"notes": ["r²SCAN's gap with the coupling, 0.49 eV, is well under HSE06's with spin–orbit coupling, 0.82, which can make the spin splittings many times too large.", "Without the coupling, the valence edge at Γ has three levels within 144 meV. With it, the second pair of levels there lies 104 meV lower than the first, and the third 438 meV lower. The closest fit to one threefold level has a split-off energy of 372 meV. That doesn't count as a value, since without the coupling another level lies only 227 meV beyond them, and may be among those pairs.", "Without the coupling, the conduction edge isn't a threefold level that lies clear of the other bands, so it gets no split-off energy.", "Spins at the valence edge: the band's two branches lie 3.4 meV apart. The edge lies 0.010 Å⁻¹ from Γ, where time reversal makes them meet, and under 1 meV higher than the band there. Near Γ they part by 2αk, with a linear coefficient α of 0.17 eV Å across [0 0 1] and next to nothing along it. The spins circle round the point at right angles to k, in Rashba's pattern. Their component along any one axis makes up at most 55% of their squared length, with each direction of k weighted by its splitting squared. Rashba's pattern makes up 100% of the spins' squared length, with the same weights.", "Spins at the conduction edge: the band's two branches lie 13 meV apart. The edge lies 0.010 Å⁻¹ from Γ, where time reversal makes them meet, and 3.3 meV lower than the band there. Near Γ they part by 2αk, with a linear coefficient α of 0.65 eV Å along [1 0 0], 0.23 along [0 1 0], and next to nothing at right angles to both. The spins mix Rashba's pattern with Dresselhaus's. Their component along any one axis makes up at most 89% of their squared length, with each direction of k weighted by its splitting squared. Rashba's pattern makes up 81% of the spins' squared length, with the same weights."]}, "run_times": {"this_property": ["r²SCAN single point (18 atoms, 20 k-points): 29 s on 4 vCPUs (AMD EPYC).", "r²SCAN single point (18 atoms, 81 k-points): 22 s on 16 vCPUs (AMD EPYC).", "r²SCAN single point with band energies, 2 runs (18 atoms, 40 k-points): 23 s (bands at 16 k-points) and 54 s (bands at 66 k-points) on 16 vCPUs (AMD EPYC).", "r²SCAN+SOC single point with band energies (18 atoms, 24 k-points, with a search for the band edges over many further k-points): 2.6 min on 16 vCPUs (AMD EPYC).", "Together these used 70 vCPU-minutes."]}}